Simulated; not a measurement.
{"formula": "CuTiTe2", "space_group": "P2_1/m", "property": "magnetic moments under pressure", "method": {"name": "r²SCAN, from cells of slightly less and more volume with the shape and atoms relaxed, at 0 K", "program": "dft", "known_error": "In our tests of r²SCAN on three strongly magnetic metals, the net moment's fall with pressure was within 12% of the measured one in two of them, but three times too small in YFe₂, and in 29 crystals whose d ln m/d ln V was 1 or more, another meta-GGA found no magnetic order in half, and typically differed by a factor of two in the rest."}, "notes": ["The values leave out spin–orbit coupling.", "The remaining notes are on the crystal's structure and ground state.", "r²SCAN can give a metal moments that are too large, or that the real one lacks, and can choose the wrong order."], "structure": {"cell": {"a": 6.938, "b": 3.992, "c": 7.186, "beta": 109.17}, "sites": [["Cu", "2e", 0.1016, 0.25, 0.0959], ["Ti", "2e", 0.305, 0.25, 0.5065], ["Te", "2e", 0.5005, 0.25, 0.2302], ["Te", "2e", 0.9943, 0.25, 0.7116]], "relaxed_in": "r²SCAN", "starting_structure": "a calculated one from the Alexandria database"}, "values": {"log_moment_slope_with_log_volume": 0.42, "hydrostatic_bulk_modulus_GPa": 53.1}, "ground_state": {"method": "r²SCAN", "program": "dft", "energy_above_hull_meV_per_atom": 25, "magnetic_order": "ferromagnetic"}, "notes_on_the_results": {"notes": ["With 2% less and more volume (steps of 0.02 in ln V), and the shape and atoms relaxed, in the same magnetic order, the pressure changes by +1.12 and −1.01 GPa, which is a bulk modulus of 53.1 GPa. Each 1% of volume changes a by 0.44%, b by 0.31% and c by 0.33%, and the angles too.", "The integral of the spin density's size, which is 0.34 μB per atom, changes by −0.84% when squeezed and by +0.86% when stretched, so d ln m/d ln V is 0.42. The net moment changes by +0.002 and −0.002 μB per formula unit."]}, "run_times": {"this_property": ["r²SCAN relaxation in a fixed cell, 7 runs (8 atoms, 480 k-points, spin-polarised): from 33 s (2 steps) to 71 s (5 steps) on 16 vCPUs (AMD EPYC), summing to 5.7 min."]}}